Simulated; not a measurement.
{"formula": "Hf2Pt2GaSb", "space_group": "I-42d", "property": "large polarons", "method": {"name": "r²SCAN, by Fröhlich's model and Feynman's solution of it, from the band masses, the Born charges and the vibrations at Γ", "program": "dft", "known_error": "In our tests on six simple semiconductors and halides, the electrons' coupling lay within 20% of the value that follows from measurements in five (listed by Devreese, arXiv:cond-mat/0004497) and was half of it in CuCl (whose measured phonon we took from memory), and holes, edges of d or f bands and compounds of Pb, Bi or Po weren't tested."}, "notes": ["Spin–orbit coupling is left out. Where an edge is made of the levels of Hf or Pt or Sb, other than s levels, it can change that carrier's mass severalfold, and the other values change with the mass.", "Masses are in electron masses, at the polar phonons' energy from each band edge, and α is the Fröhlich coupling. The model leaves out short-range forces, which can trap a carrier whatever its α.", "Here k is in the reciprocal vectors of the cell that is given.", "The remaining notes are on the crystal's structure and ground state.", "In an intermetallic compound, boride, carbide or silicide of a transition metal, the gap in r²SCAN can be too wide as well as too narrow.", "With spin–orbit coupling a gap in r²SCAN is usually too narrow, so it needn't be nearer the real one than the gap without."], "caution": "Some of these results are doubtful; see the notes after them.", "structure": {"cell": {"a": 6.26, "c": 12.493}, "sites": [["Hf", "8c", 0, 0, 0.2443], ["Pt", "8d", 0.245, 0.25, 0.125], ["Ga", "4a", 0, 0, 0], ["Sb", "4b", 0, 0, 0.5]], "relaxed_in": "r²SCAN", "starting_structure": "a calculated one from the Open Quantum Materials Database"}, "values": {"electron_frohlich_coupling": 0.295, "electron_polaron_binding_meV": 6.7, "electron_polaron_mass_m_e": 0.86, "hole_frohlich_coupling": 0.321, "hole_polaron_binding_meV": 7.3, "hole_polaron_mass_m_e": 0.73, "mean_longitudinal_polar_phonon_meV": 23}, "ground_state": {"method": "r²SCAN", "program": "dft", "energy_above_hull_meV_per_atom": 0, "magnetic_order": "none"}, "notes_on_the_results": {"notes": ["ε∞ is 15.38 and ε₀ is 19.3, and 1/ε∞ − 1/ε₀, as a mean over directions, is 0.0132. The longitudinal polar modes that screen most lie between 21 and 25 meV.", "Electrons, at Γ: the conductivity mass is 0.81, and α uses ⟨√m⟩² = 0.83. Summed over the polar modes, α is 0.30, and with a mean phonon of 23 meV the length √(ħ/2mω) is 14.3 Å. The polaron is bound by 6.7 meV, and its mass is 0.86. Another valley at a point near k = (0.07, 0, 1), 0.07 eV further from the gap, is left out.", "Holes, at Γ: the conductivity mass is 0.69, and α uses ⟨√m⟩² = 0.98, over 3 bands. Summed over the polar modes, α is 0.32, and with a mean phonon of 23 meV the length √(ħ/2mω) is 13.1 Å. The polaron is bound by 7.3 meV, and its mass is 0.73. By direction and band, the masses run from about 0.17 to 7.8 or more, so one mass stands for them only roughly.", "Each band within 0.12 eV of an edge is calculated out to 0.4 Å⁻¹ from it, and interpolated smoothly between the calculated directions. The conductivity mass is from the carriers' mean squared speed in those bands, by Boltzmann's weights. Their kT is set to two fifths of the phonons' energy, so that a parabolic band's current would be carried at that energy.", "For the coupling and the range of masses, a band is taken as a parabola in each direction, which understates α and the polaron's mass where it flattens further out. Where it doesn't reach the phonons' energy, the parabola is fitted where it comes nearest to that, and is rough. In the coupling, a split-off band counts by its Boltzmann factor at 300 K, or is left out if it's over 0.04 eV away and flat in some direction. A polaron's mass is the conductivity mass times the factor that Feynman's whole solution gives for the ellipsoid that best fits its band.", "With so narrow a calculated gap, ε∞ and a light band's mass can be far off, and the polarons' values with them."]}, "run_times": {"this_property": ["r²SCAN DFPT Γ-point phonons, permittivity and Born charges with their ground state (12 atoms, 5×5×5 k-mesh, further k-points of its own for the field's response): 1.8 min on 16 vCPUs (AMD EPYC).", "r²SCAN single point with band energies, 3 runs (12 atoms, 36 k-points): from 14 s (bands at 7 k-points) to 41 s (bands at 49 k-points) on 4 vCPUs (AMD EPYC), summing to 73 s.", "r²SCAN single point with band energies (12 atoms, 36 k-points, bands at 169 k-points): 1.9 min on 4 vCPUs (Intel Xeon).", "Together these used 41 vCPU-minutes."]}}